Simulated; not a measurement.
{"case": "N in place of Ge at the interface of NiGe(010) on Ge(001)", "method": "The results below are calculated by density functional theory, and not measured. Each follows the name of its functional. The learned potential PET-MAD relaxed 251 starting structures. From its lowest, undistorted sites and displacements of the best, r²SCAN in our DFT code (PAW, 500 eV, Gaussian smearing of 0.1 eV) relaxed 38 to 0.02 eV/Å on a shifted 3×3 k-mesh, and gave the listed sites' values on 5×5. The slab has a dipole correction. Its two ends are held, at the distance that PET-MAD's relaxation or else the clean cell gave, unless r²SCAN's stress across it was over 0.3 GPa and so reset that. HSE06, also in our DFT code, ran on the whole cell at r²SCAN's structures. Its value is its difference from r²SCAN on 2×2, added to r²SCAN's. Taking that on 2×2 with another shift instead moves the energies and shifts that are given by up to 0.10 eV. For 5 of HSE06's sites our DFT code warned that a state with a gap or unpaired electrons might lie lower, which wasn't pursued. Band edges are the bulk crystal's in the same functional, placed in the cell by the potential at its atoms. For the lower density, only each region's lowest site, and any undistorted rival of a distorted one, were relaxed again by r²SCAN in a wider cell, with spin where they had it and values on 3×3. The meshes leave a change of under about 0.03 eV between the densities unresolved. A site has spin only where a moment is given. Nothing has spin–orbit coupling.", "check_against_measurements": "This method failed its check against measurements: r²SCAN missed 14 segregation and partition energies at silicides and germanides by 0.46 eV (root mean square), against 0.28 eV for guessing zero, though nearly all of those rest on one study each and about half weren't at equilibrium. Its shifts at the lowest site missed 22 measured changes in the effective barrier, mostly at unknown densities of dopant, by 0.26 eV, against 0.29 eV for guessing no change, and had the right sign for only 11 of the 15 that were 0.1 eV or more. No measurement tested the segregation energy from the semiconductor's interior, which site is lowest, the barriers themselves, or any value in HSE06 or at the lower density.", "numerical_checks": "In 24 cases at contacts, r²SCAN single points in VASP came within 0.08 eV of our DFT code's for one segregation energy each and any shift, and a finer k-mesh moved those by up to 0.04 eV. A longer search found no lower site for that energy but for a form of Se in Si that only a dense sheet can take. A slab thinner by a fifth moved four dopants' energies at one contact by up to 0.07 eV from the semiconductor's interior and 0.13 eV from the metal's.", "limits": "This is one ordered interface at 0 K, with one dopant atom in each cell. It has no steps, dislocations, vacancies, clusters or second phases, which can dominate a real sample, and nothing tests whether so much of the dopant would dissolve.", "interface": "Calculated figures here are r²SCAN's, unless another method is named. NiGe (MnP type, space group Pnma, with a = 5.31, b = 3.45 and c = 5.80 Å before straining) is laid with its (010) face on Ge(001), and its [0 0 1] direction along the semiconductor's [1 0 0]. The semiconductor has r²SCAN's own lattice, and the contact is strained to fit it, by −2.2% along that direction and +6.9% across it. This orientation was picked because it fits a small cell, and needn't be the one in which a real film grows. The Ge ends in a plane of 4 Ge. The next plane has 2 Ge, and the one over it 4 Ni and 4 Ge. At the interface, 2 Ge lie off the contact's own sites, and are counted with it. The bonds from the semiconductor to the contact, up to 1.2 times the sum of the covalent radii, are 6 Ge–Ni of 2.45 to 2.54 Å and 4 Ge–Ge of 2.48 to 2.53 Å. The slab has 30 Å of the semiconductor under 16 Å of the contact. The contact's far face is held on the strained crystal's sites, and is bare. Hydrogen closes every bond of the semiconductor's far face. The learned potential PET-MAD searched over where each crystal ends and how the two lie, with single atoms of Ni and Ge added or removed, and r²SCAN relaxed 10 of its lowest structures. The lowest of those was taken. Short anneals with that potential then found no lower arrangement of the same atoms. The search may have missed a lower structure, and kept only abrupt ones, so any mixing or further reaction of the two crystals is left out. The structure wasn't compared with a measured one.", "definitions": "The segregation energy is that of the cell with N on the lowest site found at the interface, less that with it on the lowest found in one side's interior, both in place of Ge. It is negative where the dopant prefers the interface, which reaches from about 3.9 Å under the boundary to 4.3 Å over it. The boundary is the height at which Ge, below, meets NiGe. The energies in sites count from that lowest site at the interface. Every cell is neutral and has one dopant, so in an interior too the dopants form a sheet. Its carriers can pass to the other side, 1 to 2 nm away, so that reference isn't a bulk crystal's at a set Fermi level. The shift is the doped cell's barrier for electrons less the clean cell's, from the electrostatic potential at the deep atoms of each side, so that it includes any band bending in the first 1 to 2 nm. The barrier for holes changes by as much the other way. A barrier lies between the Fermi level and a band edge of bulk Ge, and is negative where the Fermi level is in that band. N was also tried in place of Ni or as an interstitial, with DFT only where the potential put that near the lowest. Sites that replace different atoms are compared at the chemical potentials that the crystals Ge and NiGe set.", "warnings": ["HSE06 had a coarse k-mesh here, on which other contacts' shifts were up to about 0.1 eV off.", "Some of these results are doubtful; see the notes after them."], "dopant_density_in_1e14_per_cm2": 1.55, "segregation_energy_eV": {"from the interior of Ge": {"r2SCAN": -1.8, "HSE06": -1.82}, "from the interior of NiGe": {"r2SCAN": -1.85, "HSE06": -2.47}}, "electron_barrier_shift_eV": {"r2SCAN": 0.02, "HSE06": 0.03}, "lowest_site_at_the_interface": {"relaxed_in": "r2SCAN", "place": "the first atomic layer of NiGe", "sort": "in place of Ge", "height_over_the_boundary_A": 0.8, "neighbours": "3 Ge at 1.93 to 2.13 Å and 1 Ni at 2.01 Å", "replaces_atom": 101, "moved_off_that_site_A": 0.6}, "partition_energy_eV": {"inside NiGe less inside Ge": {"r2SCAN": 0.06, "HSE06": 0.65}}, "barriers_eV": {"r2SCAN": {"clean": {"for electrons": 0.35, "for holes": 0.01}, "doped": {"for electrons": 0.37, "for holes": -0.01}}, "HSE06": {"clean": {"for electrons": 0.64, "for holes": 0.11}, "doped": {"for electrons": 0.67, "for holes": 0.08}}}, "at_a_lower_density_in_r2SCAN": {"dopant_density_in_1e14_per_cm2": 0.78, "segregation_energy_eV": {"from the interior of Ge": -1.89, "from the interior of NiGe": -1.96}, "electron_barrier_shift_eV": 0.0, "neighbours_at_the_interface": "3 Ge at 1.92 to 2.11 Å and 1 Ni at 2.02 Å"}, "over_all_sorts_of_site_in_r2SCAN": {"lowest_sort": {"at the interface": "in place of Ge", "inside Ge": "in place of Ge", "inside NiGe": "in place of Ni"}, "segregation_energy_eV": {"from the interior of Ge": -1.8, "from the interior of NiGe": -0.53}, "electron_barrier_shift_eV": 0.02}, "sites": [{"relaxed_in": "r2SCAN", "place": "the interior of Ge", "sort": "in place of Ge", "height_over_the_boundary_A": -16.0, "neighbours": "4 Ge at 2.13 to 2.14 Å", "replaces_atom": 40, "counts_as_the_interface": false, "energy_eV": {"r2SCAN": 1.8, "HSE06": 1.82}}, {"relaxed_in": "r2SCAN", "place": "the seventh atomic layer of Ge", "sort": "in place of Ge", "height_over_the_boundary_A": -8.9, "neighbours": "4 Ge at 2.12 to 2.14 Å", "replaces_atom": 45, "counts_as_the_interface": false, "energy_eV": {"r2SCAN": 1.76}}, {"relaxed_in": "r2SCAN", "place": "the third atomic layer of Ge", "sort": "in place of Ge", "height_over_the_boundary_A": -3.2, "neighbours": "4 Ge at 2.06 to 2.17 Å", "replaces_atom": 76, "counts_as_the_interface": true, "energy_eV": {"r2SCAN": 1.5, "HSE06": 1.39}, "electron_barrier_shift_eV": {"r2SCAN": -0.12, "HSE06": -0.24}}, {"relaxed_in": "r2SCAN", "place": "the first atomic layer of Ge", "sort": "in place of Ge", "height_over_the_boundary_A": -1.2, "neighbours": "3 Ge at 1.82 to 1.94 Å", "replaces_atom": 84, "moved_off_that_site_A": 1.2, "largest_move_of_another_atom_A": 1.5, "counts_as_the_interface": true, "energy_eV": {"r2SCAN": 0.35}, "electron_barrier_shift_eV": {"r2SCAN": 0.03}}, {"relaxed_in": "r2SCAN", "place": "the first atomic layer of NiGe", "sort": "in place of Ge", "height_over_the_boundary_A": 0.5, "neighbours": "3 Ge at 1.91 to 1.93 Å", "replaces_atom": 101, "moved_off_that_site_A": 0.7, "counts_as_the_interface": true, "energy_eV": {"r2SCAN": 0.02, "HSE06": 0.08}, "electron_barrier_shift_eV": {"r2SCAN": 0.05, "HSE06": 0.06}}, {"relaxed_in": "r2SCAN", "place": "the first atomic layer of NiGe", "sort": "in place of Ge", "height_over_the_boundary_A": 0.8, "neighbours": "3 Ge at 1.93 to 2.13 Å and 1 Ni at 2.01 Å", "replaces_atom": 101, "moved_off_that_site_A": 0.6, "counts_as_the_interface": true, "energy_eV": {"r2SCAN": 0.0, "HSE06": 0.0}, "electron_barrier_shift_eV": {"r2SCAN": 0.02, "HSE06": 0.03}}, {"relaxed_in": "r2SCAN", "place": "the first atomic layer of NiGe", "sort": "in place of Ge", "height_over_the_boundary_A": 1.3, "neighbours": "2 Ni at 1.88 to 2.10 Å and 2 Ge at 1.88 to 1.91 Å", "replaces_atom": 101, "moved_off_that_site_A": 1.0, "counts_as_the_interface": true, "energy_eV": {"r2SCAN": 0.36}, "electron_barrier_shift_eV": {"r2SCAN": -0.03}}, {"relaxed_in": "r2SCAN", "place": "the second atomic layer of NiGe", "sort": "in place of Ge", "height_over_the_boundary_A": 2.0, "neighbours": "1 Ge at 1.90 Å and 4 Ni at 2.02 to 2.12 Å", "replaces_atom": 88, "counts_as_the_interface": true, "energy_eV": {"r2SCAN": 0.78}, "electron_barrier_shift_eV": {"r2SCAN": -0.02}}, {"relaxed_in": "r2SCAN", "place": "the interior of NiGe", "sort": "in place of Ni", "height_over_the_boundary_A": 8.4, "neighbours": "3 Ge at 1.89 to 1.92 Å and 1 Ni at 1.94 Å", "replaces_atom": 132, "moved_off_that_site_A": 1.4, "counts_as_the_interface": false, "energy_eV": {"r2SCAN": 0.53}}, {"relaxed_in": "r2SCAN", "place": "the interior of NiGe", "sort": "in place of Ge", "height_over_the_boundary_A": 10.0, "neighbours": "4 Ni at 1.83 to 1.91 Å", "replaces_atom": 139, "moved_off_that_site_A": 0.8, "largest_move_of_another_atom_A": 0.9, "counts_as_the_interface": false, "energy_eV": {"r2SCAN": 1.94}}, {"relaxed_in": "r2SCAN", "place": "the interior of NiGe", "sort": "in place of Ge", "height_over_the_boundary_A": 10.0, "neighbours": "4 Ni at 1.82 to 1.90 Å", "replaces_atom": 142, "moved_off_that_site_A": 0.8, "largest_move_of_another_atom_A": 1.0, "counts_as_the_interface": false, "energy_eV": {"r2SCAN": 1.85, "HSE06": 2.47}}], "change_in_an_electrons_potential_energy": {"about": "In r²SCAN, with the dopant on that lowest site: the median over the other atoms in slices of 4 Å, against the deep atoms of Ge.", "height_over_the_boundary_A": [-29, -26, -22, -17, -14, -10, -6, -2, 2, 6, 10, 14, 17], "eV": [0.0, 0.0, 0.0, 0.0, 0.0, 0.0, 0.0, 0.02, 0.0, -0.02, -0.02, -0.02, -0.02]}, "structures": {"about": "Cartesian positions in Å, both relaxed in r²SCAN. The doped one has the lowest site at the interface, and began from PET-MAD's relaxed structure. Atoms count from 1.", "cell": [[8.0261, 0.0, 0.0], [0.0, 8.0261, 0.0], [0.0, 0.0, 61.1142]], "boundary_z": 37.95, "held_atoms": [1, 2, 8, 9, 15, 16, 22, 23, 29, 30, 31, 32, 33, 34, 35, 36, 144, 145, 148, 149, 151, 152, 153, 154, 168, 169, 172, 173, 175, 176, 177, 178], "clean": ["Ge 3.985 5.715 7.808", "Ge 5.991 2.055 9.137", "Ge 5.990 4.057 10.553", "Ge 7.996 8.018 11.969", "Ge 7.996 1.998 13.388", "Ge 1.976 6.015 14.808", "Ge 1.975 8.021 16.228", "Ge 3.984 1.701 7.810", "Ge 5.990 6.068 9.138", "Ge 5.990 0.044 10.553", "Ge 7.996 4.005 11.969", "Ge 7.996 6.011 13.388", "Ge 1.976 2.002 14.808", "Ge 1.975 4.008 16.229", "Ge 7.997 5.714 7.810", "Ge 1.977 2.055 9.137", "Ge 1.977 4.057 10.553", "Ge 3.983 8.018 11.969", "Ge 3.983 1.998 13.388", "Ge 5.989 6.015 14.808", "Ge 5.988 8.021 16.229", "Ge 7.997 1.702 7.808", "Ge 1.979 6.068 9.137", "Ge 1.977 0.044 10.552", "Ge 3.983 4.005 11.969", "Ge 3.983 6.011 13.388", "Ge 5.989 2.002 14.808", "Ge 5.988 4.008 16.228", "H 3.984 4.208 7.546", "H 3.985 6.365 6.424", "H 3.985 2.345 6.423", "H 3.983 0.193 7.555", "H 7.997 6.357 6.423", "H 7.998 4.206 7.557", "H 7.997 2.353 6.425", "H 7.997 0.195 7.545", "Ge 3.982 4.007 17.649", "Ge 3.981 6.013 19.071", "Ge 5.987 1.998 20.492", "Ge 5.987 4.005 21.912", "Ge 7.994 8.017 23.334", "Ge 7.992 1.996 24.757", "Ge 1.972 6.005 26.178", "Ge 1.973 8.015 27.591", "Ge 3.988 4.002 29.017", "Ge 3.981 8.020 17.650", "Ge 3.981 2.000 19.071", "Ge 5.987 6.012 20.492", "Ge 5.986 8.018 21.915", "Ge 7.991 4.004 23.335", "Ge 7.992 6.010 24.756", "Ge 1.973 2.000 26.177", "Ge 1.970 4.002 27.607", "Ge 3.969 8.012 29.023", "Ge 7.994 4.007 17.650", "Ge 7.994 6.013 19.071", "Ge 1.974 1.999 20.492", "Ge 1.973 4.005 21.915", "Ge 3.978 8.017 23.335", "Ge 3.979 1.997 24.756", "Ge 5.986 6.013 26.178", "Ge 5.983 8.015 27.607", "Ge 7.982 3.999 29.023", "Ge 7.995 8.020 17.649", "Ge 7.994 2.000 19.071", "Ge 1.974 6.011 20.492", "Ge 1.974 8.018 21.912", "Ge 3.981 4.004 23.334", "Ge 3.979 6.009 24.757", "Ge 5.985 1.992 26.178", "Ge 5.986 4.002 27.591", "Ge 8.001 8.015 29.017", "Ge 3.977 6.003 30.444", "Ge 5.981 1.965 31.864", "Ge 5.987 4.000 33.226", "Ge 0.027 -0.008 34.689", "Ge 7.961 1.966 36.166", "Ge 1.948 5.581 37.628", "Ge 3.978 1.997 30.438", "Ge 5.988 6.033 31.862", "Ge 5.971 8.010 33.342", "Ge 7.919 3.984 34.728", "Ge 8.013 6.022 36.116", "Ge 2.004 2.338 37.580", "Ni 1.621 3.924 39.402", "Ni 3.011 1.467 39.757", "Ge 3.442 7.171 39.843", "Ge 3.871 3.699 39.835", "Ni 1.663 7.897 41.412", "Ni 1.603 3.942 43.043", "Ni 3.154 1.412 42.972", "Ni 3.164 5.394 41.358", "Ge 0.844 5.525 41.235", "Ge 3.316 7.098 43.036", "Ge 3.941 3.741 43.020", "Ge 1.482 2.252 41.350", "Ni 1.658 7.904 44.644", "Ni 3.160 5.394 44.689", "Ge 0.808 5.582 44.674", "Ge 1.494 2.205 44.670", "Ge 5.664 3.999 38.279", "Ge 7.990 1.990 30.444", "Ge 1.968 5.978 31.864", "Ge 1.974 8.013 33.226", "Ge 4.040 4.005 34.689", "Ge 3.948 5.979 36.166", "Ge 5.961 1.568 37.628", "Ge 7.991 6.010 30.438", "Ge 1.975 2.020 31.862", "Ge 1.958 3.997 33.342", "Ge 3.906 7.997 34.728", "Ge 4.000 2.009 36.116", "Ge 6.017 6.352 37.580", "Ni 5.634 7.937 39.402", "Ni 7.024 5.480 39.757", "Ge 7.455 3.158 39.843", "Ge 7.885 7.712 39.835", "Ni 5.676 3.884 41.412", "Ni 5.616 7.955 43.043", "Ni 7.167 5.425 42.972", "Ni 7.177 1.381 41.358", "Ge 4.857 1.512 41.235", "Ge 7.329 3.085 43.036", "Ge 7.954 7.754 43.020", "Ge 5.495 6.265 41.350", "Ni 5.671 3.891 44.644", "Ni 7.173 1.381 44.689", "Ge 4.821 1.569 44.674", "Ge 5.507 6.218 44.670", "Ge 1.651 8.012 38.279", "Ni 5.644 7.931 46.319", "Ni 7.140 5.427 46.346", "Ge 7.312 3.100 46.333", "Ge 7.992 7.752 46.331", "Ni 5.672 3.890 48.016", "Ni 5.629 7.937 49.647", "Ni 7.141 5.429 49.650", "Ni 7.174 1.380 47.969", "Ge 4.839 1.558 47.992", "Ge 7.332 3.082 49.636", "Ge 7.960 7.753 49.637", "Ge 5.490 6.231 47.989", "Ni 5.668 3.887 51.264", "Ni 5.629 7.942 52.956", "Ni 7.132 5.433 52.956", "Ni 7.174 1.377 51.282", "Ge 4.840 1.564 51.323", "Ge 7.310 3.095 52.956", "Ge 7.966 7.765 52.956", "Ge 5.484 6.222 51.320", "Ni 5.661 3.897 54.614", "Ni 7.165 1.387 54.614", "Ge 4.827 1.565 54.614", "Ge 5.484 6.234 54.614", "Ni 1.631 3.918 46.319", "Ni 3.127 1.414 46.346", "Ge 3.299 7.114 46.333", "Ge 3.979 3.739 46.331", "Ni 1.659 7.903 48.016", "Ni 1.616 3.924 49.647", "Ni 3.128 1.416 49.650", "Ni 3.161 5.393 47.969", "Ge 0.826 5.571 47.992", "Ge 3.319 7.095 49.636", "Ge 3.947 3.740 49.637", "Ge 1.477 2.218 47.989", "Ni 1.655 7.900 51.264", "Ni 1.616 3.929 52.956", "Ni 3.119 1.419 52.956", "Ni 3.161 5.390 51.282", "Ge 0.827 5.577 51.323", "Ge 3.296 7.108 52.956", "Ge 3.953 3.752 52.956", "Ge 1.471 2.209 51.320", "Ni 1.648 7.910 54.614", "Ni 3.151 5.400 54.614", "Ge 0.814 5.578 54.614", "Ge 1.470 2.221 54.614"], "doped": ["Ge 3.985 5.715 7.914", "Ge 5.991 2.055 9.243", "Ge 5.991 4.055 10.659", "Ge 7.998 8.010 12.076", "Ge 7.999 1.989 13.496", "Ge 1.979 6.001 14.917", "Ge 1.980 8.006 16.338", "Ge 3.984 1.701 7.916", "Ge 5.990 6.068 9.244", "Ge 5.991 0.042 10.660", "Ge 7.998 3.998 12.076", "Ge 7.999 6.002 13.496", "Ge 1.979 1.989 14.917", "Ge 1.980 3.993 16.339", "Ge 7.998 5.714 7.916", "Ge 1.977 2.055 9.243", "Ge 1.978 4.055 10.659", "Ge 3.985 8.011 12.077", "Ge 3.986 1.989 13.496", "Ge 5.992 6.001 14.917", "Ge 5.993 8.006 16.339", "Ge 7.997 1.702 7.914", "Ge 1.979 6.068 9.243", "Ge 1.979 0.042 10.659", "Ge 3.985 3.997 12.076", "Ge 3.986 6.002 13.496", "Ge 5.993 1.988 14.917", "Ge 5.993 3.993 16.339", "H 3.984 4.208 7.652", "H 3.985 6.365 6.530", "H 3.985 2.345 6.529", "H 3.983 0.193 7.661", "H 7.997 6.357 6.529", "H 7.998 4.206 7.663", "H 7.997 2.353 6.531", "H 7.998 0.195 7.651", "Ge 3.987 3.986 17.760", "Ge 3.987 5.991 19.182", "Ge 5.994 1.971 20.603", "Ge 5.994 3.977 22.023", "Ge 8.001 7.982 23.449", "Ge 8.000 1.962 24.870", "Ge 1.981 5.964 26.290", "Ge 1.983 7.975 27.699", "Ge 3.991 3.946 29.139", "Ge 3.986 8.000 17.760", "Ge 3.987 1.978 19.182", "Ge 5.994 5.986 20.603", "Ge 5.994 7.989 22.027", "Ge 7.999 3.970 23.447", "Ge 7.999 5.973 24.871", "Ge 1.982 1.961 26.289", "Ge 1.980 3.960 27.721", "Ge 3.976 7.964 29.134", "Ge 8.000 3.987 17.761", "Ge 8.001 5.991 19.182", "Ge 1.981 1.972 20.605", "Ge 1.981 3.976 22.028", "Ge 3.988 7.984 23.450", "Ge 3.991 1.964 24.872", "Ge 5.993 5.969 26.297", "Ge 5.994 7.971 27.723", "Ge 8.000 3.959 29.147", "Ge 8.000 8.000 17.760", "Ge 8.000 1.978 19.182", "Ge 1.981 5.985 20.605", "Ge 1.982 7.989 22.027", "Ge 3.991 3.971 23.447", "Ge 3.989 5.973 24.871", "Ge 5.997 1.953 26.297", "Ge 5.997 3.959 27.718", "Ge 8.015 7.969 29.130", "Ge 3.988 5.955 30.553", "Ge 5.989 1.915 31.968", "Ge 5.999 3.956 33.314", "Ge 0.004 -0.137 34.828", "Ge 8.006 1.886 36.224", "Ge 1.915 5.558 37.666", "Ge 3.973 1.937 30.563", "Ge 6.001 5.989 31.960", "Ge 5.984 7.960 33.443", "Ge 7.922 3.914 34.820", "Ge 7.889 5.893 36.288", "Ge 2.048 2.335 37.603", "Ni 1.707 3.910 39.401", "Ni 3.090 1.551 39.739", "Ge 3.433 7.203 39.866", "Ge 4.080 3.843 39.754", "Ni 1.651 7.934 41.380", "Ni 1.605 3.960 43.025", "Ni 3.127 1.448 42.910", "Ni 3.161 5.399 41.350", "Ge 0.838 5.498 41.205", "Ge 3.278 7.129 43.029", "Ge 3.917 3.748 43.035", "Ge 1.439 2.301 41.259", "Ni 1.654 7.927 44.660", "Ni 3.149 5.417 44.690", "Ge 0.804 5.598 44.669", "Ge 1.504 2.223 44.656", "N 5.629 4.401 38.743", "Ge 8.001 1.941 30.557", "Ge 2.000 5.930 32.002", "Ge 1.995 7.949 33.398", "Ge 4.065 3.954 34.789", "Ge 3.882 5.941 36.209", "Ge 6.122 1.480 37.805", "Ge 8.021 5.972 30.565", "Ge 1.968 1.944 31.997", "Ge 1.973 3.930 33.459", "Ge 3.963 8.013 34.878", "Ge 4.142 2.021 36.304", "Ge 5.816 6.059 37.757", "Ni 5.633 7.848 39.473", "Ni 6.925 5.430 39.891", "Ge 7.203 3.146 39.454", "Ge 7.862 7.666 39.857", "Ni 5.700 3.856 41.541", "Ni 5.606 7.980 43.096", "Ni 7.186 5.431 42.963", "Ni 7.193 1.411 41.351", "Ge 4.884 1.548 41.251", "Ge 7.378 3.078 43.031", "Ge 7.956 7.775 43.017", "Ge 5.449 6.273 41.463", "Ni 5.676 3.890 44.628", "Ni 7.171 1.394 44.691", "Ge 4.795 1.591 44.666", "Ge 5.509 6.209 44.671", "Ge 1.652 8.007 38.330", "Ni 5.637 7.942 46.288", "Ni 7.140 5.434 46.350", "Ge 7.312 3.112 46.326", "Ge 7.986 7.759 46.331", "Ni 5.669 3.901 48.013", "Ni 5.626 7.946 49.653", "Ni 7.139 5.435 49.641", "Ni 7.170 1.388 47.956", "Ge 4.843 1.564 47.985", "Ge 7.325 3.085 49.635", "Ge 7.954 7.762 49.636", "Ge 5.488 6.248 47.982", "Ni 5.668 3.891 51.266", "Ni 5.629 7.942 52.956", "Ni 7.132 5.433 52.956", "Ni 7.172 1.379 51.287", "Ge 4.836 1.569 51.322", "Ge 7.310 3.095 52.956", "Ge 7.966 7.765 52.956", "Ge 5.486 6.225 51.320", "Ni 5.661 3.897 54.614", "Ni 7.165 1.387 54.614", "Ge 4.827 1.565 54.614", "Ge 5.484 6.234 54.614", "Ni 1.630 3.932 46.319", "Ni 3.119 1.430 46.361", "Ge 3.293 7.128 46.341", "Ge 3.979 3.752 46.326", "Ni 1.653 7.914 48.019", "Ni 1.615 3.927 49.654", "Ni 3.128 1.423 49.639", "Ni 3.165 5.398 47.975", "Ge 0.828 5.578 47.994", "Ge 3.321 7.103 49.634", "Ge 3.949 3.746 49.639", "Ge 1.467 2.230 47.991", "Ni 1.657 7.900 51.256", "Ni 1.616 3.929 52.956", "Ni 3.119 1.420 52.956", "Ni 3.157 5.395 51.279", "Ge 0.821 5.582 51.320", "Ge 3.297 7.108 52.956", "Ge 3.953 3.752 52.956", "Ge 1.471 2.207 51.320", "Ni 1.648 7.910 54.614", "Ni 3.152 5.400 54.614", "Ge 0.814 5.578 54.614", "Ge 1.471 2.221 54.614"]}, "notes_on_the_results": {"warnings": ["In r²SCAN the Fermi level of the clean and doped cells lies at or past a band edge of Ge. Carriers then limit the shift, which depends on the method's gap and the slab's thickness.", "Inside NiGe, r²SCAN puts N 1.33 eV lower in place of Ni, so the main value from there isn't counted from its lowest site."]}, "run_times": ["r²SCAN relaxation in our DFT code, 44 runs (178 to 179 atoms): 436 to 1,529 s each on 16 vCPUs (AMD EPYC, Intel Xeon).", "search of the dopant's sites with the learned potential PET-MAD (178 atoms): 953 s on 16 vCPUs (AMD EPYC).", "r²SCAN single point in our DFT code, 14 runs (2 to 178 atoms): 5 to 240 s each on 16 vCPUs (AMD EPYC).", "r²SCAN single point in our DFT code, 15 runs (178 atoms): 237 to 654 s each on 32 vCPUs (AMD EPYC).", "HSE06 single point in our DFT code, 12 runs (178 atoms): 447 to 744 s each on 32 vCPUs (AMD EPYC).", "r²SCAN relaxation in our DFT code, 6 runs (356 atoms): 485 to 1,430 s each on 32 vCPUs (AMD EPYC).", "r²SCAN single point in our DFT code, 5 runs (356 atoms): 334 to 621 s each on 60 vCPUs (AMD EPYC, Intel Xeon).", "r²SCAN band edges of a bulk crystal in our DFT code, 2 runs (2 atoms): 6 to 7 s each on 16 vCPUs (AMD EPYC).", "HSE06 band edges of a bulk crystal in our DFT code (2 atoms): 9 s on 16 vCPUs (AMD EPYC)."]}